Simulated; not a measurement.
{"material": "VIr₃ on InAs(001)", "family": "metallic compounds on III–V and II–VI semiconductors", "design": {"semiconductor": "InAs", "face": "(001)", "contact": "VIr3"}, "name": "VIr₃ on InAs(001)", "semiconductor": "InAs", "semiconductor_face": "(001)", "contact": "VIr3", "contact_structure": "relaxed from COD 1538096", "contact_space_group": "Pm-3m", "spin": "none, so any magnetic order is left out", "terminating_element": null, "segregated_element": null, "method": "Periodic cells of alternating semiconductor and contact, each with two interfaces and its own orientation of the contact, which takes the strain. The learned potential PET-MAD chose each cell's endings and arrangement. Our DFT code then relaxed all but the semiconductor's middle in r²SCAN (PAW, 480 eV). A barrier joins r²SCAN's Fermi level to the bulk's HSE06 band edges through the electrostatic potential in that middle, with spin–orbit coupling in the valence edge. It and the interface energy are means of the cell's two interfaces. The interface energy is against the bulk semiconductor and the strained contact, whose strain energy is the learned potential's, at the chemical potentials given, which are in the middle of any range that is left free, and against the pure element for any added atoms. That with no reservoir has each cell at the potentials that favour it least, of those that the two crystals allow. A relaxation has settled once its forces are under 0.12 eV/Å and the next step promises under 0.03 eV, or once they are under 0.35 eV/Å and two steps have gained under 0.03 eV.", "check_against_measurements": {"summary": "This method failed its comparison with measurements on such contacts. Against 47 published barriers of cleanly laid contacts on III–V crystals, nearly all pure metals and two on an antimony-covered face, it was 0.30 eV off (root mean square), and 0.19 eV too low on average. The difference between two contacts on one crystal was 0.22 eV off, which is worse than the 0.17 eV of predicting none, though the difference between two semiconductors under one metal did beat that. These compounds, the ordered alloys and interface energies are unchecked. So these values are this method's, and aren't known to be a real contact's.", "properties": {}}, "notes": ["with one cell, the barrier is that of the arrangement found, and another search could give a different one", "arsenic's chemical potential is against its layers as r²SCAN relaxed them, which lie much further apart than in grey arsenic", "every interface is clean and at 0 K; the search lets the outer 3 to 4 Å of each crystal mix, which for a reactive metal can take up most or all of the contact, as that may be only 11 Å thick", "the search is short and can miss the lowest arrangement, and the barriers have no image lowering or band bending", "the k-mesh is shifted to leave out the zone's centre, so states at a band's very edge aren't sampled; a negative barrier means that the Fermi level lies in the band, and its size is rough", "VASP supplied the band edges' small steps from the k-mesh to the true extrema, and the spin–orbit shift"], "caution": "Some of these results are doubtful; see the notes after them.", "electron_barrier_eV": -0.57, "hole_barrier_eV": 0.82, "hse06_band_gap_eV": 0.25, "interface_energy_J_per_m2": 1.11, "interface_energy_with_no_reservoir_J_per_m2": 1.66, "values_are": "means over the cells", "cells_without_a_result": 0, "barrier_standard_error_eV": 0.14, "barrier_standard_error_is": "from the 0.14 eV by which such a contact's cells usually scatter", "chemical_potentials_against_the_elements_eV": {"In": -0.39, "As": -0.39, "V": -1.07, "Ir": -0.36}, "cells": [{"contact_face": "(100)", "contact_strains_percent": [1.4, 1.4], "area_angstrom2": 74.6, "formula": "As37In33Ir55V15", "electron_barrier_eV": -0.57, "hole_barrier_eV": 0.82, "interface_energy_J_per_m2": 1.11, "rough_electron_barriers_at_the_semiconductors_upper_and_lower_faces_from_the_field_in_its_middle_eV": [-0.49, -0.66], "k_mesh": [4, 4, 1], "largest_force_eV_per_angstrom": 0.078, "relaxation_settled": true, "thickest_mixed_layer_angstrom": 0.0, "contact_atoms": 70, "contact_atoms_over_3.6_angstrom_from_the_semiconductors": 43, "structure_from_the_learned_potential": {"lattice_angstrom": [[8.638, 0.0, 0.0], [0.0, 8.638, 0.0], [2.926, 0.36, 38.969]], "species": ["Ir", "Ir", "Ir", "Ir", "Ir", "V", "V", "V", "V", "V", "Ir", "Ir", "Ir", "Ir", "Ir", "Ir", "Ir", "Ir", "Ir", "Ir", "As", "As", "In", "In", "As", "As", "In", "In", "In", "As", "As", "As", "As", "In", "In", "In", "In", "As", "As", "As", "As", "In", "In", "In", "In", "As", "As", "As", "As", "In", "In", "In", "In", "As", "As", "As", "As", "In", "In", "In", "In", "As", "As", "As", "As", "In", "In", "In", "In", "As", "As", "As", "As", "In", "In", "In", "In", "As", "As", "As", "As", "In", "In", "In", "In", "As", "As", "As", "As", "As", "Ir", "Ir", "Ir", "Ir", "Ir", "Ir", "Ir", "Ir", "Ir", "Ir", "V", "V", "V", "V", "V", "Ir", "Ir", "Ir", "Ir", "Ir", "Ir", "Ir", "Ir", "Ir", "Ir", "Ir", "Ir", "Ir", "Ir", "Ir", "V", "V", "V", "V", "V", "Ir", "Ir", "Ir", "Ir", "Ir", "Ir", "Ir", "Ir", "Ir", "Ir", "Ir", "Ir", "Ir", "Ir", "Ir"], "cartesian_positions_angstrom": [[2.598, 7.781, -16.523], [6.016, 0.933, -16.493], [7.751, 6.039, -16.477], [0.816, 2.638, -16.476], [4.329, 4.354, -16.467], [8.615, 0.038, -16.42], [1.695, 5.206, -16.412], [5.165, 6.956, -16.399], [3.447, 1.754, -16.397], [6.902, 3.5, -16.372], [6.91, 7.816, -14.718], [1.7, 0.873, -14.72], [4.288, 0.025, -14.705], [0.88, 6.951, -14.7], [3.436, 6.082, -14.685], [2.578, 3.488, -14.653], [7.741, 1.744, -14.622], [5.147, 2.611, -14.614], [8.631, 4.358, -14.585], [6.032, 5.254, -14.556], [0.909, 2.499, -13.072], [7.884, 6.28, -13.037], [2.535, 7.901, -12.686], [5.919, 0.563, -12.648], [3.889, 3.268, -12.59], [4.502, 5.619, -12.558], [6.873, 3.453, -12.543], [6.453, 6.343, -10.646], [2.132, 2.403, -10.624], [2.19, 8.51, -10.06], [6.392, 0.21, -10.004], [2.125, 4.858, -9.915], [6.585, 3.876, -9.877], [0.002, -0.008, -8.484], [4.224, 4.277, -8.427], [4.276, 8.608, -8.387], [0.118, 4.308, -8.323], [4.349, 6.444, -6.892], [4.306, 2.137, -6.888], [-0.03, 6.511, -6.889], [0.017, 2.111, -6.888], [6.478, 2.16, -5.344], [6.478, 6.478, -5.344], [2.16, 2.16, -5.344], [2.16, 6.478, -5.344], [6.478, 4.319, -3.818], [6.478, 0.0, -3.818], [2.16, 4.319, -3.818], [2.16, 0.0, -3.818], [0.0, 0.0, -2.29], [0.0, 4.319, -2.29], [4.319, 0.0, -2.29], [4.319, 4.319, -2.29], [0.0, 2.16, -0.764], [0.0, 6.478, -0.764], [4.319, 2.16, -0.764], [4.319, 6.478, -0.764], [2.16, 6.478, 0.764], [2.16, 2.16, 0.764], [6.478, 6.478, 0.764], [6.478, 2.16, 0.764], [2.16, 0.0, 2.29], [2.16, 4.319, 2.29], [6.478, 0.0, 2.29], [6.478, 4.319, 2.29], [4.319, 4.319, 3.818], [4.319, 0.0, 3.818], [0.0, 4.319, 3.818], [0.0, 0.0, 3.818], [4.319, 6.478, 5.344], [4.319, 2.16, 5.344], [0.0, 6.478, 5.344], [0.0, 2.16, 5.344], [6.478, 2.134, 6.835], [6.477, 6.52, 6.855], [2.166, 2.213, 6.88], [2.168, 6.438, 6.878], [1.672, 4.33, 8.421], [2.535, 8.641, 8.413], [6.246, 0.024, 8.444], [6.603, 4.307, 8.406], [4.109, 4.282, 9.144], [0.088, 0.014, 9.204], [4.47, 0.055, 10.606], [7.594, 4.258, 10.89], [2.007, 6.4, 11.394], [4.79, 5.65, 11.483], [7.9, 7.277, 11.491], [3.76, 2.832, 11.485], [0.344, 1.432, 11.511], [3.771, 7.321, 13.006], [1.177, 8.175, 13.03], [0.303, 5.562, 13.033], [2.907, 4.697, 13.031], [5.507, 3.847, 13.061], [7.224, 0.387, 13.109], [4.674, 1.23, 13.105], [2.048, 2.122, 13.12], [8.066, 2.985, 13.156], [6.358, 6.44, 13.162], [2.927, 0.41, 14.883], [4.592, 5.547, 14.882], [1.173, 3.832, 14.891], [8.137, 7.322, 14.885], [6.353, 2.119, 14.914], [2.052, 6.439, 14.896], [3.804, 2.972, 14.929], [5.49, 8.141, 14.946], [0.302, 1.247, 14.942], [7.218, 4.73, 14.951], [2.91, 4.709, 16.811], [8.096, 2.984, 16.827], [4.629, 1.25, 16.831], [1.182, 8.162, 16.816], [6.36, 6.438, 16.852], [2.049, 2.117, 16.811], [7.222, 0.387, 16.836], [3.764, 7.295, 16.823], [0.325, 5.576, 16.816], [5.503, 3.847, 16.836], [1.182, 3.844, 18.716], [6.366, 2.118, 18.724], [2.908, 0.388, 18.725], [8.093, 7.294, 18.716], [4.64, 5.57, 18.721], [3.773, 2.99, 18.707], [0.327, 1.246, 18.703], [5.486, 8.167, 18.711], [2.039, 6.434, 18.705], [7.234, 4.704, 18.705], [2.903, 4.707, 20.58], [8.091, 2.99, 20.574], [4.631, 1.26, 20.582], [1.182, 8.163, 20.588], [6.369, 6.426, 20.573], [2.042, 2.121, 20.579], [7.233, 0.394, 20.561], [3.766, 7.296, 20.58], [0.323, 5.569, 20.583], [5.5, 3.846, 20.594]]}, "structure_relaxed_in_r2scan": {"lattice_angstrom": [[8.638, 0.0, 0.0], [0.0, 8.638, 0.0], [2.929, 0.364, 38.973]], "species": ["Ir", "Ir", "Ir", "Ir", "Ir", "V", "V", "V", "V", "V", "Ir", "Ir", "Ir", "Ir", "Ir", "Ir", "Ir", "Ir", "Ir", "Ir", "As", "As", "In", "In", "As", "As", "In", "In", "In", "As", "As", "As", "As", "In", "In", "In", "In", "As", "As", "As", "As", "In", "In", "In", "In", "As", "As", "As", "As", "In", "In", "In", "In", "As", "As", "As", "As", "In", "In", "In", "In", "As", "As", "As", "As", "In", "In", "In", "In", "As", "As", "As", "As", "In", "In", "In", "In", "As", "As", "As", "As", "In", "In", "In", "In", "As", "As", "As", "As", "As", "Ir", "Ir", "Ir", "Ir", "Ir", "Ir", "Ir", "Ir", "Ir", "Ir", "V", "V", "V", "V", "V", "Ir", "Ir", "Ir", "Ir", "Ir", "Ir", "Ir", "Ir", "Ir", "Ir", "Ir", "Ir", "Ir", "Ir", "Ir", "V", "V", "V", "V", "V", "Ir", "Ir", "Ir", "Ir", "Ir", "Ir", "Ir", "Ir", "Ir", "Ir", "Ir", "Ir", "Ir", "Ir", "Ir"], "cartesian_positions_angstrom": [[2.588, 7.785, -16.525], [6.014, 0.921, -16.492], [7.75, 6.027, -16.491], [0.803, 2.643, -16.486], [4.321, 4.35, -16.485], [8.616, 0.026, -16.408], [1.706, 5.22, -16.406], [5.148, 6.955, -16.38], [3.447, 1.736, -16.39], [6.892, 3.476, -16.405], [6.909, 7.799, -14.738], [1.695, 0.874, -14.738], [4.283, 0.024, -14.706], [0.868, 6.936, -14.711], [3.428, 6.078, -14.698], [2.58, 3.47, -14.679], [7.738, 1.742, -14.639], [5.135, 2.608, -14.638], [8.62, 4.345, -14.606], [6.026, 5.241, -14.59], [0.91, 2.484, -13.095], [7.886, 6.287, -13.05], [2.513, 7.894, -12.71], [5.952, 0.564, -12.677], [3.88, 3.265, -12.606], [4.515, 5.608, -12.569], [6.865, 3.448, -12.561], [6.456, 6.335, -10.693], [2.132, 2.419, -10.675], [2.178, 8.523, -10.064], [6.417, 0.2, -10.006], [2.124, 4.864, -9.899], [6.581, 3.886, -9.846], [0.007, -0.003, -8.484], [4.232, 4.288, -8.431], [4.284, 8.617, -8.415], [0.118, 4.318, -8.319], [4.345, 6.456, -6.881], [4.308, 2.141, -6.877], [-0.026, 6.519, -6.865], [0.016, 2.117, -6.868], [6.478, 2.16, -5.344], [6.478, 6.478, -5.344], [2.16, 2.16, -5.344], [2.16, 6.478, -5.344], [6.478, 4.319, -3.818], [6.478, 0.0, -3.818], [2.16, 4.319, -3.818], [2.16, 0.0, -3.818], [0.0, 0.0, -2.29], [0.0, 4.319, -2.29], [4.319, 0.0, -2.29], [4.319, 4.319, -2.29], [0.0, 2.16, -0.764], [0.0, 6.478, -0.764], [4.319, 2.16, -0.764], [4.319, 6.478, -0.764], [2.16, 6.478, 0.764], [2.16, 2.16, 0.764], [6.478, 6.478, 0.764], [6.478, 2.16, 0.764], [2.16, 0.0, 2.29], [2.16, 4.319, 2.29], [6.478, 0.0, 2.29], [6.478, 4.319, 2.29], [4.319, 4.319, 3.818], [4.319, 0.0, 3.818], [0.0, 4.319, 3.818], [0.0, 0.0, 3.818], [4.319, 6.478, 5.344], [4.319, 2.16, 5.344], [0.0, 6.478, 5.344], [0.0, 2.16, 5.344], [6.476, 2.132, 6.849], [6.475, 6.507, 6.879], [2.163, 2.207, 6.892], [2.166, 6.438, 6.889], [1.656, 4.327, 8.403], [2.561, 8.64, 8.392], [6.286, 0.024, 8.441], [6.588, 4.295, 8.423], [4.082, 4.288, 9.19], [0.132, 0.006, 9.251], [4.577, 0.057, 10.676], [7.515, 4.235, 10.962], [2.001, 6.414, 11.429], [4.784, 5.672, 11.484], [7.898, 7.274, 11.494], [3.755, 2.845, 11.526], [0.324, 1.419, 11.559], [3.764, 7.318, 13.045], [1.161, 8.163, 13.077], [0.306, 5.566, 13.059], [2.927, 4.719, 13.065], [5.501, 3.851, 13.067], [7.229, 0.386, 13.126], [4.665, 1.24, 13.136], [2.048, 2.124, 13.156], [8.089, 2.984, 13.198], [6.359, 6.44, 13.198], [2.942, 0.419, 14.902], [4.603, 5.565, 14.915], [1.161, 3.843, 14.912], [8.125, 7.317, 14.916], [6.355, 2.126, 14.896], [2.042, 6.437, 14.927], [3.811, 2.989, 14.95], [5.488, 8.158, 14.967], [0.3, 1.232, 14.969], [7.219, 4.72, 14.972], [2.912, 4.709, 16.83], [8.096, 2.982, 16.838], [4.629, 1.249, 16.838], [1.181, 8.163, 16.836], [6.36, 6.441, 16.862], [2.047, 2.118, 16.815], [7.223, 0.382, 16.843], [3.765, 7.287, 16.833], [0.324, 5.58, 16.832], [5.499, 3.855, 16.844], [1.18, 3.849, 18.732], [6.362, 2.117, 18.746], [2.906, 0.387, 18.736], [8.094, 7.308, 18.731], [4.645, 5.567, 18.738], [3.768, 2.986, 18.713], [0.327, 1.248, 18.712], [5.488, 8.172, 18.716], [2.042, 6.44, 18.714], [7.23, 4.706, 18.711], [2.905, 4.709, 20.572], [8.091, 2.993, 20.574], [4.634, 1.262, 20.573], [1.177, 8.162, 20.584], [6.368, 6.425, 20.574], [2.042, 2.121, 20.574], [7.232, 0.392, 20.565], [3.766, 7.3, 20.578], [0.319, 5.572, 20.566], [5.498, 3.845, 20.578]]}}], "notes_on_the_results": {"notes": ["in cell 1 the two interfaces together are rich in the semiconductor's anions, as the search could choose among a face's endings and add atoms; a real contact with fewer to draw on could have another barrier", "at electron barriers under 0.11 eV the Fermi level is inside r²SCAN's own conduction band, whose electrons may hold the barrier up", "the search could add or remove atoms at the chemical potentials given, as if from a reservoir, and the interface energy includes what that gained; had the two crystals been their only source, with pure elements left over, the same cells would give 1.66 J/m², or less if those elements reacted in turn"]}, "run_times": ["structure search with the learned potential PET-MAD (140 atoms): 600 s on 16 vCPUs (Intel Xeon).", "r²SCAN relaxation in our DFT code (140 atoms): 468 s on 16 vCPUs (Intel Xeon).", "r²SCAN single point in our DFT code (140 atoms): 346 s on 60 vCPUs (AMD EPYC)."]}